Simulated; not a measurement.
{"formula": "LaPdCuSi2", "space_group": "I-4m2", "property": "Bader charges", "method": {"name": "r²SCAN, with Bader's analysis of the density", "program": "our DFT code", "known_error": "In our tests on over 100 crystals, our DFT code's and VASP's mean charges of an element differed by 0.01 e in the median, and by about 0.3 e at most, in perchlorates, where our DFT code's match a calculation with all the electrons."}, "notes": ["A Bader charge is not an oxidation state: in a salt it's usually smaller, and in an alloy it also counts how the atoms share the space.", "Our own script averages the atoms' charges, and gives any maximum of the density on a bond between two like atoms of a non-metal or metalloid to those atoms.", "Electrons between the atoms, as in an electride, count as an atom's unless the density has a maximum there."], "values": {"mean_charges_e": {"La": 1.55, "Pd": -0.87, "Cu": -0.18, "Si": -0.25}, "mean_basin_volumes_Å3": {"La": 20.6, "Pd": 19.4, "Cu": 14.3, "Si": 17.2}}, "structure": {"cell": {"a": 4.225, "c": 9.932}, "sites": [["La", "2a", 0, 0, 0], ["Pd", "2c", 0, 0.5, 0.25], ["Cu", "2d", 0, 0.5, 0.75], ["Si", "4e", 0, 0, 0.3777]], "relaxed_in": "r²SCAN", "starting_structure": "a calculated one, made by putting other elements into a structure from the Materials Project or the Crystallography Open Database and relaxing it with the learned potential PET-OMat"}, "ground_state": {"method": "r²SCAN", "program": "our DFT code", "energy_above_hull_meV_per_atom": 0, "magnetic_order": "none"}, "run_times": {"this_property": ["Our DFT code, r²SCAN single point with Bader charges (5 atoms, 972 k-points): 19 s on 4 vCPUs (AMD EPYC)."]}}